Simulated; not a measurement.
{"formula": "Ra2NiCl6", "space_group": "Fm-3m", "property": "relaxed structure and formation energy", "method": {"name": "r²SCAN+U+rVV10 (U = 2.4 eV on Ni)", "program": "dft", "known_error": "On oxides and halides with a U in our tests, it missed measured formation enthalpies by 0.03 eV per atom and volumes by 2% on average."}, "notes": ["DFT took every step of the relaxation. No distortion of lower symmetry was looked for, except any that an order of spins or orbitals brings, so the crystal may be unstable against one.", "The values with spin–orbit coupling rest on a further run, with no atom moved and the spins started along c. All the others leave it out.", "The hull is built from a list of measured and predicted phases of these elements, in the same method. Most of those were relaxed by a learned potential and then loosely by DFT, which in a few left the potential's cell as it was.", "The energies of the metals with a U, and of O₂, F₂ and Cl₂, each have a shift that is fitted to measured formation enthalpies.", "The formation energy is relative to bcc Ra, Ni's fitted energy and Cl₂'s fitted energy.", "Our list of phases has no other structure of this formula, so none was compared.", "Nearly all the compounds of Ra from which the hull is built are copies of like elements' compounds, so a missing competing phase is likelier than usual.", "Radium has no stable isotope, so this crystal is radioactive.", "Its gap is called direct or indirect in the zone of the magnetic cell, which is twice as large as the crystal's primitive cell and folds its bands.", "In our tests on five chlorides and bromides, the gap in r²SCAN with a U was up to 1.5 eV too narrow.", "r²SCAN+U+rVV10 can choose the wrong magnetic order, or give one to a crystal that really has none."], "structure": {"cell": {"a": 9.686}, "sites": [["Ra", "8c", 0.25, 0.25, 0.25], ["Ni", "4a", 0, 0, 0], ["Cl", "24e", 0.246, 0, 0]], "relaxed_in": "r²SCAN+U+rVV10 (U = 2.4 eV on Ni)", "before_relaxation": {"source": "a guess, made by putting other elements into a known structure and scaling its cell", "space_group": "P2_1/c", "cell": {"a": 6.61, "b": 7.536, "c": 11.304, "beta": 124.11}, "sites": [["Ra", "4e", 0.2823, 0.1076, 0.7464], ["Ni", "2a", 0, 0, 0], ["Cl", "4e", 0.1239, 0.0354, 0.249], ["Cl", "4e", 0.2175, 0.6989, 0.0602], ["Cl", "4e", 0.3755, 0.1641, 0.0592]]}}, "values": {"formation_energy_eV_per_atom": -2.292, "energy_above_hull_meV_per_atom": 0, "band_gap_eV": 3.21, "gap_is_direct": false, "least_direct_gap_eV": 3.31, "density_g_per_cm3": 5.29, "volume_Å3_per_atom": 25.24, "magnetic_order": "antiferromagnetic", "kind_of_order_is_decided_in_this_method": true, "net_moment_μB_per_formula_unit": 0.0, "formation_energy_with_spin_orbit_eV_per_atom": -2.288, "band_gap_with_spin_orbit_eV": 3.21, "dimensions_of_bonding": 3, "is_polar": false, "nearest_neighbours_Å": {"Ni–Cl": 2.38, "Ra–Cl": 3.42}, "neighbours": {"Ra": "12 Cl at 3.42 Å [RaCl₁₂ cuboctahedron]", "Ni": "6 Cl at 2.38 Å [NiCl₆ octahedron]", "Cl": "1 Ni at 2.38 Å and 4 Ra at 3.42 Å"}, "lowest_mixture_of_other_formulas": [{"formula": "RaCl2", "space_group": "Pnma", "share_of_atoms": 0.667, "formation_energy_eV_per_atom": -2.896, "structure_is_by_analogy": true}, {"formula": "NiCl2", "space_group": "R-3m", "share_of_atoms": 0.333, "formation_energy_eV_per_atom": -1.039, "structure_is_from": "the Materials Project"}], "energy_above_that_mixture_meV_per_atom": -15}, "notes_on_the_results": {"notes": ["The crystal's relaxation began in space group P2_1/c with 18 atoms in the primitive cell, and ended within 0.03 Å of the higher symmetry of space group Fm-3m.", "Through its 12 Cl, Ra shares faces with 6 Ra and 4 Ni, and corners with 12 Ra. Through its 6 Cl, Ni shares faces with 8 Ra.", "Occupations of the d shells' natural orbitals, out of 1 for each spin, with U = 2.4 eV on Ni: Ni, majority 1.00 × 5 and minority 1.00 × 3, 0.19 × 2."]}, "run_times": {"relaxation_and_ground_state": ["r²SCAN+U+rVV10 single point, 12 runs (spin-polarised): from 18 s (36 atoms, 8 k-points, light settings) to 93 s (36 atoms, 24 k-points, light settings) on 16 vCPUs, summing to 9.2 min.", "r²SCAN+U+rVV10 single point, 3 runs (18 atoms, light settings): from 41 s (18 k-points) to 79 s (16 k-points, spin-polarised) on 4 vCPUs (Intel Xeon), summing to 3.2 min.", "r²SCAN+U+rVV10 relaxation, 5 runs (18 atoms, spin-polarised): from 37 s (96 k-points, 2 steps) to 6.8 min (24 k-points, 12 steps) on 16 vCPUs, summing to 14 min.", "r²SCAN+U+rVV10 single point with band energies, 3 runs (18 atoms, spin-polarised): from 25 s (96 k-points, bands at 38 k-points) to 3.6 min (96 k-points, bands at 65 k-points) on 16 vCPUs, summing to 4.5 min.", "r²SCAN+U+rVV10+SOC single point with band energies (18 atoms, 18 k-points, bands at 14 k-points): 4.5 min on 16 vCPUs (Intel Xeon).", "Together these used 8.9 vCPU-hours."]}}